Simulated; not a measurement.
{"formula": "Y2WO6", "space_group": "P2/c", "property": "orbital make-up of the electronic states", "method": {"name": "r²SCAN, with Löwdin's projections of the states", "program": "our DFT code", "known_error": "In our tests on 61 crystals, our DFT code and VASP agreed within 0.05 eV on a centre and 1 point on a share nine times in ten, but another choice of orbitals often changes a share by 10 to 60% of itself, and typically moves a centre by 0.1 eV, or by 0.3 for an early metal's d and 0.7 for a metal's p."}, "notes": ["Our DFT code projects the states on free atoms' orbitals, made orthogonal by Löwdin's method, and our own script averages over energy, so counts and shares are approximate.", "A shell's centre is the mean energy of the middle 80% of its filled states, over all its element's atoms, and its marks are the means around their 10% and 90% points. Its count includes its share of the bonds, so a formally empty shell has one too.", "What a shell has below the lowest energy that is counted, as in the 2s bands of N, O and F, is left out, so its count can be short.", "Energies are from the valence-band top, and states are counted down to −12 eV. A shell may have gaps between its marks, so its centre is a mean and needn't be a level. Weight in a distant band can pull a mark far out, and the centre too.", "The shares of the highest filled and the lowest empty state are means over any states that are degenerate with them. Those within 0.3 eV can differ, since a flatter band nearby can outweigh that state.", "The rest of the states lies in shells that aren't named, such as most elements' outer s, or in no orbital, as between the atoms. Most metals' empty p shells aren't projected on, so their neighbours' counts and shares take in part of that weight.", "The d shell of Y is wide enough to take in part of the neighbours' states, so its weight in the filled states can be too high.", "These states are calculated without spin–orbit coupling, which would split W 5d.", "The remaining notes are on the crystal's structure and ground state.", "In a wide-gap oxide of Ti, V, Nb, Ta, Mo or W, the gap in r²SCAN is typically 0 to 15% below the measured edge of absorption, by our tests."], "structure": {"cell": {"a": 7.621, "b": 5.339, "c": 11.363, "beta": 104.46}, "sites": [["Y", "2e", 0, 0.182, 0.25], ["Y", "2f", 0.5, 0.2374, 0.25], ["Y", "4g", 0.2984, 0.3113, 0.9222], ["W", "4g", 0.221, 0.2469, 0.613], ["O", "4g", 0.0095, 0.1419, 0.8883], ["O", "4g", 0.1346, 0.348, 0.4525], ["O", "4g", 0.2103, 0.4872, 0.2281], ["O", "4g", 0.2848, 0.037, 0.7711], ["O", "4g", 0.3516, 0.0208, 0.0702], ["O", "4g", 0.4369, 0.4627, 0.6036]], "relaxed_in": "r²SCAN", "starting_structure": "a calculated one from the Materials Project"}, "values": {"filled_shells": {"Y 4d": {"electrons_per_atom": 1.1, "centre_eV": -2.63, "lower_mark_eV": -4.5, "upper_mark_eV": -0.7}, "W 5d": {"electrons_per_atom": 3.0, "centre_eV": -4.14, "lower_mark_eV": -4.7, "upper_mark_eV": -2.6}, "O 2p": {"electrons_per_atom": 4.9, "centre_eV": -2.03, "lower_mark_eV": -4.4, "upper_mark_eV": -0.4}}, "shares_within_0.3_eV_of_the_valence_band_top_percent": {"O 2p": 95, "Y 4d": 3, "the rest": 2}, "shares_within_0.3_eV_of_the_conduction_band_bottom_percent": {"W 5d": 62, "O 2p": 24, "Y 4d": 9, "the rest": 5}, "shares_of_the_highest_filled_state_percent": {"O 2p": 96, "Y 4d": 3, "the rest": 2}, "shares_of_the_lowest_empty_state_percent": {"W 5d": 63, "O 2p": 20, "Y 4d": 12, "the rest": 4}}, "ground_state": {"method": "r²SCAN", "program": "our DFT code", "energy_above_hull_meV_per_atom": 0, "magnetic_order": "none"}, "run_times": {"this_property": ["Our DFT code, r²SCAN single point with density of states (36 atoms, 60 k-points, 440-point k-mesh for the density of states): 92 s on 16 vCPUs (AMD EPYC)."]}}